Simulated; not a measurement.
{"material": "amorphous SiO₂/largely crystalline HfO₂ with an oxide layer of 75% P and 25% Ta", "family": "dipole layers between amorphous silica and largely crystalline hafnia", "design": {"dopant": "Ta", "codopant": "P", "share": 75}, "added_cations_1e14_per_cm2": {"P": 5.44, "Ta": 1.81}, "method": "Learned potentials made this structure. NEP89 quenched the two films, and PET-MAD relaxed them, and then, with every mass set to 25 u, melted the middle of the stack at 5000 K, held it at 3200 K for 4.5 ps, cooled it to 1400 K in 9 ps and then to 100 K, and relaxed it. r²SCAN at 500 eV (PAW, Γ point, dipole correction) then relaxed it for up to 12 steps, towards 0.12 eV/Å. Atoms tagged 0 stayed where the potentials put them, and those tagged 2 moved as one body. The undoped stacks' and crystalline oxides' values were calculated beforehand in the DFT code, with the same PAW files. A threshold shift is the vacuum step of a blank, which is the same stack with a layer of HfO₂, less this stack's. In trials with P alone, no chain of bonds joined the silica to the hafnia in 3 of 16 cells. The shift of such a cell is that of two separate faces with the oxide between them, and not of a bonded gate stack.", "check_against_measurements": "This method missed its check: for six elements, differences between mean shifts were 0.32 V off, where 0.25 was allowed and predicting no change gives 0.44. That supports a large change's direction, and not its size. The other quantities are unchecked.", "limits": "There is no silicon channel, gate metal or fixed charge, and the layer was put at the interface by hand. The potentials have no explicit long-range electrostatics. PET-MAD's energies favour large dipoles more than r²SCAN's do, so it probably exaggerates differences between layers. The slab's free faces can set its gap. The melt's height is fixed by an assumed volume for each oxide, which the added thickness mostly repeats.", "note": "This is one small glass. Its step scatters from glass to glass by 0.6 to 1.2 V, depending on the layer, so only the mean of many is a prediction. A state's shares are as the DFT code divides it among the atoms, and another division would give other shares.", "zero_of_the_shifts": "The blank only adds HfO₂ to HfO₂, which should shift nothing, yet its vacuum step lies 0.26 ± 0.05 V from that of the stack with no layer, for an unknown cause. So the zero of these shifts is unsure by about that much, and those from the blank were mostly more negative than the measured ones.", "r2SCAN": {"vacuum_step_hafnia_less_silica_eV": -2.021, "slab_gap_eV": 3.807, "highest_filled_state_shares": {"O": 0.94, "Si": 0.0, "Hf": 0.0, "Ta": 0.01, "P": 0.05}, "lowest_empty_state_shares": {"O": 0.38, "Si": 0.0, "Hf": 0.38, "Ta": 0.23, "P": 0.01}, "threshold_shift_V": 0.341, "largest_force_left_eV_per_angstrom": 0.113, "dopants": {"P": {"effective_coordination_number": 3.91, "oxygen_bond_angstrom": 1.534, "share_of_its_oxygens_on_Si": 0.25, "share_of_its_oxygens_on_Hf": 0.58}, "Ta": {"effective_coordination_number": 4.77, "oxygen_bond_angstrom": 1.915, "share_of_its_oxygens_on_Si": 0.33, "share_of_its_oxygens_on_Hf": 0.33}}, "Si_O_Si_bridges": 43, "oxygens_on_one_Si": 10, "O_O_bonds": 0}, "structure_from_the_learned_potentials": {"cell_angstrom": [10.5, 10.5, 30.0], "elements": "O O Si O O Si O Si Si O O O Si O O O O O O O O O O Si O O O O O Si Si O Si Si O O O O Si O O O O Si Si O Si Si Si O O Si Si O Si O O O Si O O O Si O Si O O Si O O O Si O O Hf O O O Hf O Hf O O O O O O Hf O O Hf O O O O O Hf O Hf O Hf O Hf O Hf Hf O Hf Hf Hf O Hf O O Hf O O Hf O Hf O Hf O O O O O O O O Hf Hf O Hf O O O O Hf O Hf O O O O Ta O O O Ta P O O P P O O P O O O O P P O O O O O O O O", "tags": "1011100100000111101111000110011001011110001000101000001011010010000110101212212112111221121111211222112222122221212121221122122111121112222112121111111111111111111111111111", "positions_angstrom": [[6.941, 7.072, 11.36], [4.267, 9.809, 8.64], [3.0, 1.298, 11.738], [0.571, 0.418, 13.858], [1.556, 1.898, 12.115], [1.011, 0.326, 6.592], [6.202, 9.382, 6.719], [6.591, 10.392, 11.5], [4.406, 6.244, 7.061], [1.91, 1.123, 5.491], [3.037, 5.492, 7.452], [6.726, 3.792, 5.032], [10.164, 8.204, 6.48], [1.125, 6.434, 9.796], [6.773, 1.347, 10.808], [3.078, 10.323, 12.469], [8.435, 3.436, 11.389], [7.624, 4.59, 7.45], [2.574, 9.103, 10.266], [6.666, 0.031, 13.105], [4.148, 2.224, 12.426], [3.024, 1.121, 10.107], [8.337, 10.475, 7.71], [10.288, 6.881, 9.021], [7.386, 8.302, 8.758], [1.848, 3.939, 9.167], [5.17, 9.615, 11.189], [5.408, 3.419, 7.313], [9.9, 5.67, 8.015], [3.635, 9.11, 11.521], [6.343, 6.675, 12.808], [10.489, 1.35, 7.298], [3.357, 1.663, 6.018], [1.583, 4.985, 10.36], [8.288, 2.269, 6.378], [0.419, 4.335, 11.255], [2.968, 5.22, 11.138], [4.288, 3.955, 14.563], [7.81, 7.996, 10.31], [9.252, 4.658, 5.528], [2.946, 2.609, 7.299], [0.332, 9.541, 5.866], [3.524, 7.657, 12.147], [2.288, 4.052, 7.627], [7.985, 3.82, 6.059], [8.599, 2.178, 9.014], [7.628, 2.61, 10.25], [4.647, 9.438, 7.098], [2.826, 10.276, 9.171], [0.233, 6.815, 5.845], [1.908, 10.267, 7.817], [6.268, 4.406, 8.303], [8.918, 1.454, 7.616], [4.84, 5.424, 5.695], [4.375, 2.449, 14.061], [10.433, 8.205, 8.094], [7.795, 9.443, 11.005], [6.535, 3.716, 9.716], [7.622, 9.087, 7.373], [9.203, 7.188, 10.184], [4.16, 0.255, 6.245], [5.475, 5.844, 8.27], [9.729, 3.904, 12.225], [4.175, 7.852, 6.851], [10.364, 5.351, 6.483], [8.543, 8.26, 6.32], [1.026, 4.237, 6.626], [3.538, 6.047, 12.396], [5.119, 5.671, 12.547], [4.233, 2.712, 5.101], [10.119, 2.687, 13.245], [5.255, 3.833, 5.717], [8.063, 1.028, 20.685], [6.691, 0.757, 24.908], [6.885, 2.723, 20.839], [6.694, 4.256, 24.918], [1.44, 0.755, 24.909], [8.131, 4.268, 20.644], [2.736, 9.497, 24.54], [0.357, 7.732, 21.29], [7.17, 5.988, 20.971], [9.462, 2.505, 23.149], [8.3, 9.405, 19.273], [0.262, 0.649, 21.243], [5.702, 2.468, 19.144], [9.133, 7.757, 24.961], [6.74, 6.003, 22.956], [1.954, 0.292, 15.252], [8.036, 7.706, 21.182], [6.736, 9.506, 22.951], [4.414, 4.159, 18.746], [2.82, 0.514, 20.854], [4.086, 6.777, 15.821], [5.514, 7.717, 21.335], [6.74, 2.513, 22.954], [6.286, 7.531, 16.846], [1.414, 6.116, 20.467], [1.488, 6.001, 22.956], [2.738, 2.5, 24.542], [6.692, 7.758, 24.91], [6.977, 9.372, 20.768], [10.251, 3.662, 17.479], [7.988, 9.503, 24.535], [4.208, 9.499, 23.149], [0.074, 0.754, 23.435], [7.989, 2.503, 24.539], [3.048, 0.238, 18.036], [7.988, 6.004, 24.542], [2.737, 5.998, 24.544], [0.073, 7.754, 23.436], [3.882, 7.751, 24.967], [4.392, 0.897, 19.649], [3.886, 4.249, 24.968], [1.361, 5.486, 16.027], [5.322, 7.751, 23.439], [3.443, 5.736, 19.595], [4.211, 6.001, 23.156], [9.488, 0.373, 19.49], [1.44, 7.75, 24.912], [0.077, 4.254, 23.439], [2.827, 7.839, 20.898], [1.573, 9.366, 20.991], [9.133, 0.751, 24.96], [9.46, 9.505, 23.143], [6.233, 10.017, 15.464], [3.881, 0.746, 24.962], [1.491, 2.51, 22.955], [3.59, 9.405, 15.172], [0.895, 4.234, 21.105], [5.553, 0.848, 21.307], [10.119, 5.598, 16.98], [5.327, 4.253, 23.443], [3.428, 4.105, 17.12], [1.601, 2.356, 20.783], [9.266, 1.336, 17.726], [4.213, 2.503, 23.155], [1.486, 9.502, 22.953], [9.136, 4.252, 24.962], [5.322, 0.751, 23.437], [3.261, 2.786, 19.779], [4.36, 7.637, 19.671], [1.444, 4.253, 24.917], [5.935, 5.026, 17.458], [9.461, 6.004, 23.152], [5.81, 1.834, 14.535], [5.1, 8.41, 15.391], [0.653, 1.962, 19.016], [0.485, 6.135, 18.775], [2.962, 8.279, 18.254], [3.13, 5.212, 15.518], [0.179, 1.324, 12.666], [1.375, 9.402, 16.644], [9.519, 5.228, 13.148], [6.846, 0.645, 14.541], [0.043, 2.193, 17.564], [3.188, 1.667, 14.798], [5.291, 9.512, 19.443], [6.716, 6.312, 17.69], [9.836, 0.723, 11.634], [8.773, 4.559, 15.497], [8.214, 6.175, 17.762], [2.653, 5.746, 13.686], [8.801, 5.663, 14.472], [2.115, 9.514, 17.958], [7.384, 6.039, 13.903], [0.964, 1.66, 16.492], [0.955, 9.644, 19.031], [5.739, 7.926, 13.706], [8.197, 1.055, 14.874], [5.606, 4.349, 21.252], [6.221, 6.654, 19.178], [9.508, 6.807, 15.179]]}, "structure_after_r2SCAN": {"cell_angstrom": [10.5, 10.5, 30.0], "elements": "O O Si O O Si O Si Si O O O Si O O O O O O O O O O Si O O O O O Si Si O Si Si O O O O Si O O O O Si Si O Si Si Si O O Si Si O Si O O O Si O O O Si O Si O O Si O O O Si O O Hf O O O Hf O Hf O O O O O O Hf O O Hf O O O O O Hf O Hf O Hf O Hf O Hf Hf O Hf Hf Hf O Hf O O Hf O O Hf O Hf O Hf O O O O O O O O Hf Hf O Hf O O O O Hf O Hf O O O O Ta O O O Ta P O O P P O O P O O O O P P O O O O O O O O", "tags": "1011100100000111101111000110011001011110001000101000001011010010000110101212212112111221121111211222112222122221212121221122122111121112222112121111111111111111111111111111", "positions_angstrom": [[6.876, 7.019, 11.285], [4.267, 9.809, 8.64], [3.037, 1.291, 11.722], [0.556, 0.405, 13.719], [1.626, 1.965, 12.113], [1.011, 0.326, 6.592], [6.202, 9.382, 6.719], [6.524, 10.345, 11.465], [4.406, 6.244, 7.061], [1.91, 1.123, 5.491], [3.037, 5.492, 7.452], [6.726, 3.792, 5.032], [10.164, 8.204, 6.48], [1.13, 6.434, 9.782], [6.728, 1.277, 10.73], [3.058, 10.304, 12.436], [8.337, 3.374, 11.412], [7.624, 4.59, 7.45], [2.524, 9.109, 10.23], [6.489, 0.05, 13.064], [4.202, 2.169, 12.436], [3.053, 1.122, 10.096], [8.337, 10.475, 7.71], [10.288, 6.881, 9.021], [7.386, 8.302, 8.758], [1.812, 3.91, 9.148], [5.125, 9.54, 11.139], [5.408, 3.419, 7.313], [9.9, 5.67, 8.015], [3.579, 9.077, 11.482], [6.249, 6.641, 12.722], [10.489, 1.35, 7.298], [3.357, 1.663, 6.018], [1.519, 4.957, 10.324], [8.288, 2.269, 6.378], [0.298, 4.332, 11.156], [2.895, 5.138, 11.125], [4.195, 3.922, 14.527], [7.794, 7.973, 10.302], [9.252, 4.658, 5.528], [2.946, 2.609, 7.299], [0.332, 9.541, 5.866], [3.421, 7.621, 12.096], [2.288, 4.052, 7.627], [7.985, 3.82, 6.059], [8.599, 2.178, 9.014], [7.586, 2.564, 10.227], [4.647, 9.438, 7.098], [2.825, 10.285, 9.157], [0.233, 6.815, 5.845], [1.908, 10.267, 7.817], [6.268, 4.406, 8.303], [8.918, 1.454, 7.616], [4.84, 5.424, 5.695], [4.357, 2.404, 14.071], [10.433, 8.205, 8.094], [7.762, 9.392, 11.065], [6.508, 3.687, 9.704], [7.622, 9.087, 7.373], [9.195, 7.178, 10.184], [4.16, 0.255, 6.245], [5.475, 5.844, 8.27], [9.656, 3.884, 12.172], [4.175, 7.852, 6.851], [10.364, 5.351, 6.483], [8.543, 8.26, 6.32], [1.026, 4.237, 6.626], [3.445, 6.015, 12.347], [5.023, 5.639, 12.49], [4.233, 2.712, 5.101], [10.128, 2.688, 13.182], [5.255, 3.833, 5.717], [7.838, 0.922, 20.499], [6.454, 0.633, 24.738], [6.657, 2.597, 20.674], [6.457, 4.133, 24.748], [1.203, 0.631, 24.739], [7.896, 4.143, 20.495], [2.499, 9.374, 24.37], [0.136, 7.61, 21.129], [6.947, 5.873, 20.808], [9.224, 2.381, 22.979], [8.093, 9.276, 19.12], [0.018, 0.521, 21.065], [5.48, 2.334, 18.989], [8.896, 7.633, 24.791], [6.502, 5.88, 22.787], [1.878, 0.238, 15.159], [7.808, 7.587, 21.04], [6.499, 9.383, 22.781], [4.224, 4.049, 18.653], [2.589, 0.383, 20.672], [3.961, 6.723, 15.757], [5.287, 7.602, 21.168], [6.503, 2.389, 22.785], [6.193, 7.412, 16.711], [1.228, 5.994, 20.35], [1.251, 5.877, 22.787], [2.501, 2.377, 24.372], [6.455, 7.634, 24.74], [6.752, 9.241, 20.598], [10.058, 3.567, 17.348], [7.75, 9.38, 24.365], [3.971, 9.376, 22.979], [-0.163, 0.631, 23.265], [7.752, 2.379, 24.369], [2.816, 0.118, 17.85], [7.751, 5.88, 24.372], [2.5, 5.875, 24.374], [-0.164, 7.63, 23.266], [3.644, 7.627, 24.797], [4.164, 0.773, 19.476], [3.649, 4.125, 24.799], [1.208, 5.417, 15.937], [5.085, 7.627, 23.269], [3.228, 5.629, 19.484], [3.974, 5.877, 22.986], [9.253, 0.266, 19.295], [1.203, 7.627, 24.742], [-0.16, 4.13, 23.269], [2.616, 7.76, 20.756], [1.317, 9.247, 20.816], [8.896, 0.627, 24.79], [9.222, 9.381, 22.973], [6.124, 9.966, 15.422], [3.644, 0.622, 24.792], [1.254, 2.387, 22.785], [3.49, 9.325, 15.108], [0.685, 4.107, 20.951], [5.319, 0.725, 21.138], [9.958, 5.51, 16.88], [5.09, 4.129, 23.273], [3.237, 4.026, 17.037], [1.38, 2.23, 20.617], [9.079, 1.233, 17.531], [3.976, 2.38, 22.985], [1.249, 9.378, 22.783], [8.899, 4.128, 24.792], [5.085, 0.627, 23.267], [3.037, 2.668, 19.626], [4.12, 7.529, 19.514], [1.206, 4.13, 24.747], [5.762, 4.908, 17.337], [9.224, 5.88, 22.983], [5.799, 1.832, 14.591], [5.014, 8.35, 15.309], [0.439, 1.847, 18.86], [0.314, 6.037, 18.659], [2.722, 8.163, 18.106], [2.99, 5.171, 15.442], [0.223, 1.365, 12.553], [1.172, 9.288, 16.448], [9.433, 5.214, 13.084], [6.764, 0.588, 14.512], [-0.146, 2.099, 17.405], [3.18, 1.584, 14.792], [5.074, 9.393, 19.262], [6.55, 6.186, 17.575], [9.939, 0.818, 11.447], [8.614, 4.467, 15.371], [8.04, 6.02, 17.712], [2.537, 5.711, 13.625], [8.673, 5.605, 14.391], [1.878, 9.391, 17.777], [7.273, 5.982, 13.806], [0.811, 1.599, 16.351], [0.717, 9.526, 18.842], [5.653, 7.897, 13.618], [8.15, 0.904, 14.797], [5.362, 4.228, 21.064], [5.996, 6.557, 19.032], [9.347, 6.742, 15.139]]}, "run_times": ["melt and quench of 2 cells with the learned potential PET-MAD, 64 runs (172 atoms): 2,113 to 5,304 s each on 4 vCPUs (AMD EPYC, Intel Xeon).", "r²SCAN relaxation, 128 runs (172 atoms): 117 to 1,075 s each on 16 vCPUs (AMD EPYC, Intel Xeon).", "HSE06 single point, 4 runs (172 atoms): 440 to 732 s each on 16 vCPUs (AMD EPYC, Intel Xeon)."]}